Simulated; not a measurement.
{"formula": "CoAsS", "space_group": "P2_13", "property": "Seebeck coefficient against doping and temperature", "of": {"carriers": "holes"}, "method": {"name": "Boltzmann equation at a constant relaxation time, on HSE06's bands with spin–orbit coupling, as our own script fitted them to its levels and r²SCAN's", "program": "The DFT code and BoltzTraP2 26.3.1", "known_error": "In our only tests with gaps over 1 eV in r²SCAN, on three oxides and TiCoSb, whose gaps reach 2.2 eV, it fell short of all 14 measured coefficients, typically by a third."}, "notes": ["BoltzTraP2 interpolated the bands from 295 k-points that symmetry leaves distinct, and misses further points near the edges by about 4 meV.", "Each mass is that of one parabolic band with as many holes and the same conductivity or Seebeck coefficient.", "While one sign of carrier conducts, the coefficient depends on how the relaxation time changes with energy, and not on its length. The second set of values has scattering in proportion to the density of states, which in doped crystals missed measurements by more, nearly always falling short, and sometimes had the wrong sign.", "The highest power factor is sought among the dopings of 10¹⁷ to 10²¹ per cm³ that give the coefficient the carriers' own sign, and leave the Fermi level within 0.5 eV of the gap.", "Doping only moves the Fermi level in the static crystal's bands, which is crude at 10²¹ per cm³. Phonon drag and polarons are left out, and whether the crystal can be so doped or so heated isn't calculated.", "The remaining notes are on the crystal's structure and ground state.", "A real form can lie above another if it is made at high pressure or temperature. DFT can also misrank two forms, as r²SCAN puts rutile above anatase, and hcp Co above bcc.", "The gap in r²SCAN is typically 20 to 30% too narrow, by our tests."], "caution": "Some of these results are doubtful; see the notes after them.", "structure": {"cell": {"a": 5.561}, "sites": [["Co", "4a", 0.0065, 0.0065, 0.0065], ["As", "4a", 0.3798, 0.3798, 0.3798], ["S", "4a", 0.6176, 0.6176, 0.6176]], "relaxed_in": "r²SCAN", "starting_structure": "a calculated one from the Materials Project"}, "values": {"net_doping_per_cm3": [1e+18, 1e+19, 1e+20, 1e+21], "seebeck_coefficient_microvolt_per_K": {"300 K": [552, 356, 181, 66], "600 K": [668, 471, 279, 119], "900 K": [730, 532, 336, 157]}, "seebeck_coefficient_with_scattering_by_density_of_states_microvolt_per_K": {"300 K": [472, 277, 107, 26], "600 K": [581, 383, 196, 55], "900 K": [646, 448, 255, 90]}, "conductivity_over_relaxation_time_1e18_per_ohm_m_s": {"300 K": [0.075, 0.74, 7.2, 61], "600 K": [0.066, 0.66, 6.4, 56], "900 K": [0.057, 0.57, 5.6, 49]}, "undoped_seebeck_coefficient_microvolt_per_K": {"900 K": 656}, "undoped_seebeck_coefficient_with_scattering_by_density_of_states_microvolt_per_K": {"900 K": 851}, "undoped_conductivity_over_relaxation_time_1e18_per_ohm_m_s": {"900 K": 0.00068}, "undoped_carriers_of_each_sign_per_cm3": {"900 K": 9600000000000000.0}, "fermi_level_below_the_valence_band_top_eV": {"300 K": [-0.1, -0.04, 0.04, 0.18], "600 K": [-0.26, -0.14, -0.01, 0.16], "900 K": [-0.46, -0.28, -0.09, 0.13]}, "conductivity_mass_in_electron_masses": {"300 K": [0.38, 0.38, 0.39, 0.46], "600 K": [0.43, 0.43, 0.44, 0.51], "900 K": [0.5, 0.5, 0.5, 0.57]}, "seebeck_mass_in_electron_masses": {"300 K": [1.6, 1.6, 1.8, 2.2], "600 K": [1.9, 1.9, 2.0, 2.2], "900 K": [2.1, 2.1, 2.1, 2.2]}, "highest_power_factor_over_relaxation_time_1e10_W_per_m_K2_s": {"300 K": 28, "600 K": 80, "900 K": 120}, "doping_at_that_power_factor_per_cm3": {"300 K": 4e+20, "600 K": 8e+20, "900 K": 1e+21}, "seebeck_coefficient_at_that_power_factor_microvolt_per_K": {"300 K": 107, "600 K": 135, "900 K": 160}, "gap_of_these_bands_eV": 1.72}, "ground_state": {"method": "r²SCAN", "program": "dft", "energy_above_hull_meV_per_atom": 12, "magnetic_order": "none"}, "notes_on_the_results": {"notes": ["The bands are r²SCAN's, corrected by a fit to HSE06's own levels at 46 k-points. Near the edges the fit misses a point that is left out of it by about 18 meV, on average.", "The bands have a gap of 1.72 eV, against a gap of 1.11 eV in r²SCAN with spin–orbit coupling.", "Within 0.3 eV of their top, the valence bands have maxima at a point near k = (0.36, 0, 0.33) (12 valleys, in one spin–orbit branch), at a point near k = (0.36, 0, 0.35) (12 valleys, in one spin–orbit branch, 0.06 eV lower), at a point near k = (0.26, 0, 0) (6 valleys, in one spin–orbit branch, 0.27 eV lower) and at a point near k = (0.26, 0, 0) (6 valleys, in one spin–orbit branch, 0.29 eV lower). Here k is in the reciprocal axes of the conventional cell. Valleys with a barrier of under 15 meV between them count as one. Where the coupling parts the spins, a valley that is named for a point may lie beside it.", "The undoped values hang on the gap, and the coefficient above all on the assumption that electrons and holes have the same relaxation time. At 900 K they hold only for a perfect crystal, since a real one's defects can outnumber so few carriers. At 900 K the coefficient can be tens of μV/K off, since the sums count no state over 18 kT from the Fermi level. At 300 and 600 K the gap is too wide for the sums to give them.", "The remaining notes are on the crystal's structure and ground state.", "The crystal lies 12 meV per atom above another structure of this formula, one from the Materials Project in space group Pmn2_1."]}, "run_times": {"this_property": ["r²SCAN+SOC single point with band energies, 6 runs (12 atoms, 54 k-points): from 15 s (bands at 22 k-points) to 38 s (bands at 87 k-points) on 16 vCPUs (AMD EPYC), summing to 2.5 min.", "r²SCAN+SOC single point with band energies, 2 runs (12 atoms, 54 k-points): 20 s (bands at 4 k-points) and 20 s (bands at 7 k-points) on 4 vCPUs (AMD EPYC).", "Gaussian-process model of a hybrid's correction to the bands, 4 runs: 2 to 4 s each on 4 vCPUs (AMD EPYC), summing to 12 s.", "HSE06+SOC single point with band energies, 4 runs (12 atoms, 3×3×3 k-mesh, light settings): from 99 s (bands at 9 k-points) to 2.9 min (bands at 12 k-points) on 16 vCPUs (AMD EPYC), summing to 8.5 min.", "BoltzTraP2, band interpolation and Boltzmann transport (12 atoms, 20 bands, 295 irreducible k-points): 10 s on 4 vCPUs (AMD EPYC).", "BoltzTraP2, band interpolation and search for valleys (12 atoms, 20 bands, 295 irreducible k-points): 5 s on 4 vCPUs (AMD EPYC).", "Together these used 3.0 vCPU-hours."]}}